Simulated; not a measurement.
{"material": "amorphous SiO₂/largely crystalline HfO₂ with an oxide layer of 50% Gd and 50% Sc, at 3.6×10¹⁴ cations/cm²", "family": "thinner and thicker dipole layers between amorphous silica and largely crystalline hafnia", "design": {"dopant": "Gd", "codopant": "Sc", "share": 50, "cations": 4}, "added_cations_1e14_per_cm2": {"Gd": 1.81, "Sc": 1.81}, "method": "Learned potentials made this structure. NEP89 quenched the two films, and PET-MAD relaxed them, and then, with every mass set to 25 u, melted the middle of the stack at 5000 K, held it at 3200 K for 4.5 ps, cooled it to 1400 K in 9 ps and then to 100 K, and relaxed it. r²SCAN in VASP at 420 eV (PAW, Γ point, dipole correction) then relaxed it for up to 12 steps, towards 0.12 eV/Å. Atoms tagged 0 stayed where the potentials put them, and those tagged 2 moved as one body. A threshold shift is the vacuum step of a blank, which is the same stack with a layer of HfO₂, less this stack's. The learned potential is poor for open 4f shells, so it melted Y in place of Gd, and only the DFT relaxation tells the two apart. There Gd is trivalent, with its 4f electrons held in the core, so their levels are left out of the gap. Our DFT code has no PAW file of Eu, Gd or Yb with 4f in the core, so VASP calculated these cells. The undoped ones are our DFT code's. The blank's layer has as many cations as this one. What HSE06 adds to the blank is taken from a blank with eight. No cell was tested for whether bonds still join the silica to the hafnia.", "check_against_measurements": "At this dose the method failed its check. With La, Al and Y, mean shifts from the blank were 0.165 V off, where predicting no shift gives 0.166, though the three came out in the measured order. From the stack with no layer, which wasn't the check's zero, they were 0.05 V off. The measured values were interpolated or scaled from other doses, and the other elements and quantities are unchecked at this one. Measured with Gd alone, in other stacks: about −0.35 V from a cap of unknown dose, though +0.11 V without the gate's silicon overlayer (Caraveo-Frescas et al., Applied Physics Letters, 2012). Measured with Sc alone, in other stacks: −0.05 V for a whole film of its oxide, with fixed charge taken out (Adachi et al., ECS Transactions 11(4), 157, 2007).", "limits": "There is no silicon channel, gate metal or fixed charge, and the layer was put at the interface by hand. The potentials have no explicit long-range electrostatics. PET-MAD's energies favour large dipoles more than r²SCAN's do, so it probably exaggerates differences between layers. The slab's free faces can set its gap. The melt's height is fixed by an assumed volume for each oxide, which the added thickness mostly repeats.", "note": "This is one small glass. Its step scatters from glass to glass by 0.6 to 1.2 V, depending on the layer, so only the mean of many is a prediction. A state's shares are of its weight inside VASP's PAW spheres, and another division would give other shares.", "zero_of_the_shifts": "The blank only adds HfO₂ to HfO₂, which should shift nothing, yet its vacuum step lies 0.21 ± 0.05 V from that of the stack with no layer, for an unknown cause. So the zero of these shifts is unsure by about that much, and those from the blank were mostly more negative than the measured ones. This layer's mean shift is negative from the blank and positive from the stack with no layer, so the calculation doesn't show which way it moves a threshold.", "threshold_shift_of_all_cells_V": {"mean": -0.132, "standard_error": 0.083, "cells": 128, "mean_from_the_stack_with_no_layer": 0.081}, "r2SCAN": {"vacuum_step_hafnia_less_silica_eV": 0.048, "slab_gap_eV": 3.722, "highest_filled_state_shares": {"O": 0.94, "Si": 0.0, "Hf": 0.06, "Gd": 0.0, "Sc": 0.0}, "lowest_empty_state_shares": {"O": 0.13, "Si": 0.0, "Hf": 0.67, "Gd": 0.17, "Sc": 0.03}, "threshold_shift_V": -1.619, "largest_force_left_eV_per_angstrom": 0.17, "dopants": {"Gd": {"effective_coordination_number": 5.27, "oxygen_bond_angstrom": 2.284, "share_of_its_oxygens_on_Si": 0.64, "share_of_its_oxygens_on_Hf": 0.55}, "Sc": {"effective_coordination_number": 5.12, "oxygen_bond_angstrom": 2.095, "share_of_its_oxygens_on_Si": 0.4, "share_of_its_oxygens_on_Hf": 0.7}}, "Si_O_Si_bridges": 42, "oxygens_on_one_Si": 12, "O_O_bonds": 0}, "structure_from_the_learned_potentials": {"cell_angstrom": [10.5, 10.5, 28.0], "elements": "O O O O O Si Si O O O O O O O Si O O Si O O O Si Si Si Si O O Si O O O Si O Si O O O O O O O Si O O O Si O Si O O Si Si O O Si O Si O O Si Si O O O Si O Si O O Si O Si Hf Hf Hf Hf Hf O O O O Hf O O Hf O Hf Hf Hf O O O O Hf O Hf O O O O O O O O O O O O O O O Hf Hf O Hf O Hf O O O Hf O Hf O O O O Hf O Hf O Hf Hf Hf O O O O O O O O O Hf O Gd Sc Sc O O Gd O O O", "tags": "1110111100111110000111101000101100000110110110000100000100101100011000012121212121222121221112221112222122112112122122121111221111112122122122111111111111", "positions_angstrom": [[0.666, 8.453, 14.739], [2.366, 7.33, 10.465], [2.164, 4.728, 10.194], [6.349, 4.383, 5.89], [6.748, 8.986, 9.433], [2.823, 5.908, 11.119], [1.431, 2.468, 12.806], [4.397, 5.665, 10.909], [3.03, 7.819, 6.242], [0.044, 4.913, 8.62], [0.569, 0.569, 9.68], [8.472, 2.987, 12.713], [7.445, 9.79, 11.885], [6.847, 5.357, 11.826], [9.643, 8.985, 14.381], [4.617, 9.996, 6.41], [5.6, 1.878, 5.896], [1.66, 4.864, 8.676], [2.139, 3.711, 7.644], [7.997, 2.274, 15.962], [5.758, 7.762, 11.54], [6.482, 4.945, 13.366], [2.459, 8.613, 9.533], [7.954, 4.515, 6.154], [5.884, 6.259, 10.908], [3.749, 8.804, 8.591], [10.024, 2.492, 7.576], [2.183, 3.877, 6.023], [5.484, 2.542, 10.474], [4.959, 3.397, 7.969], [2.369, 0.436, 14.438], [9.382, 2.657, 11.433], [3.728, 3.622, 5.593], [8.817, 10.15, 6.29], [9.662, 0.844, 5.558], [1.021, 2.878, 5.428], [1.15, 9.013, 8.588], [5.248, 5.893, 13.84], [6.47, 6.412, 9.406], [2.187, 6.271, 8.081], [0.435, 3.063, 11.673], [2.069, 0.826, 10.236], [5.723, 0.973, 8.368], [9.458, 9.025, 10.38], [9.946, 9.726, 12.902], [6.803, 7.678, 8.441], [1.872, 5.429, 5.615], [10.202, 9.527, 9.072], [5.679, 7.827, 7.272], [2.588, 9.804, 10.662], [5.149, 3.364, 6.341], [10.038, 2.383, 5.948], [9.385, 9.998, 7.791], [8.171, 4.303, 7.769], [5.798, 0.552, 6.786], [3.219, 1.607, 9.375], [9.48, 3.697, 8.517], [8.848, 3.365, 5.408], [9.01, 1.067, 11.22], [4.233, 8.568, 7.077], [6.218, 9.19, 10.971], [9.0, 3.285, 9.998], [7.244, 10.468, 6.407], [8.555, 5.945, 5.637], [9.135, 7.288, 6.357], [2.185, 1.295, 11.875], [4.817, 2.162, 9.086], [8.223, 7.359, 7.716], [0.26, 7.228, 6.534], [1.817, 6.752, 6.57], [8.934, 8.699, 5.555], [9.037, 10.007, 11.645], [0.933, 1.341, 22.156], [3.277, 4.761, 17.672], [3.527, 3.091, 21.071], [10.076, 8.327, 18.346], [8.776, 6.591, 21.048], [1.342, 4.914, 17.931], [2.411, 4.839, 20.776], [8.608, 4.841, 16.796], [7.656, 4.842, 20.763], [9.94, 4.739, 18.362], [4.898, 3.095, 22.545], [7.34, 10.085, 22.581], [6.192, 1.339, 22.167], [6.284, 7.24, 16.155], [3.528, 6.592, 21.068], [4.489, 1.44, 18.392], [8.774, 10.09, 21.047], [2.084, 3.088, 22.592], [5.891, 3.434, 13.437], [0.885, 0.202, 16.67], [3.173, 6.166, 15.84], [6.193, 4.84, 22.165], [10.142, 3.09, 22.523], [0.937, 4.838, 22.158], [9.378, 7.823, 16.677], [3.656, 8.692, 13.961], [9.274, 6.543, 18.959], [4.937, 1.347, 20.586], [4.938, 8.341, 20.584], [7.341, 6.591, 22.579], [2.083, 6.591, 22.585], [1.531, 8.399, 17.755], [7.657, 8.34, 20.76], [10.184, 1.344, 20.566], [3.562, 3.146, 18.876], [8.647, 3.221, 18.857], [10.185, 8.345, 20.568], [9.141, 10.237, 15.327], [3.556, 1.388, 16.602], [6.194, 8.338, 22.163], [2.081, 9.351, 15.677], [7.341, 3.092, 22.581], [0.936, 8.342, 22.156], [0.191, 4.934, 14.687], [3.526, 10.094, 21.068], [4.897, 10.094, 22.54], [7.741, 5.036, 14.368], [2.082, 10.091, 22.589], [3.622, 10.319, 12.861], [6.363, 1.63, 17.989], [1.597, 1.915, 15.837], [5.301, 3.971, 16.802], [10.143, 6.592, 22.522], [4.897, 6.592, 22.544], [0.462, 2.18, 14.091], [3.376, 8.321, 18.392], [8.558, 7.856, 14.129], [2.05, 5.129, 14.426], [3.664, 6.42, 18.814], [7.173, 3.371, 17.387], [8.774, 3.092, 21.048], [9.332, 0.834, 16.911], [2.409, 1.343, 20.773], [10.185, 4.839, 20.57], [5.096, 10.282, 11.335], [2.412, 8.344, 20.775], [4.935, 4.845, 20.585], [9.149, 10.115, 18.539], [10.141, 10.096, 22.522], [7.656, 1.34, 20.77], [3.866, 8.712, 16.55], [4.692, 7.291, 15.126], [10.45, 2.58, 16.738], [6.447, 1.745, 12.149], [8.11, 6.692, 15.675], [9.204, 3.614, 14.762], [4.946, 1.003, 13.648], [2.647, 3.346, 13.42], [4.561, 2.737, 15.019], [2.332, 5.935, 12.636], [2.661, 3.695, 15.901], [3.689, 10.181, 18.971]]}, "structure_after_r2SCAN": {"cell_angstrom": [10.5, 10.5, 28.0], "elements": "O O O O O Si Si O O O O O O O Si O O Si O O O Si Si Si Si O O Si O O O Si O Si O O O O O O O Si O O O Si O Si O O Si Si O O Si O Si O O Si Si O O O Si O Si O O Si O Si Hf Hf Hf Hf Hf O O O O Hf O O Hf O Hf Hf Hf O O O O Hf O Hf O O O O O O O O O O O O O O O Hf Hf O Hf O Hf O O O Hf O Hf O O O O Hf O Hf O Hf Hf Hf O O O O O O O O O Hf O Gd Sc Sc O O Gd O O O", "tags": "1110111100111110000111101000101100000110110110000100000100101100011000012121212121222121221112221112222122112112122122121111221111112122122122111111111111", "positions_angstrom": [[0.738, 8.426, 14.637], [2.355, 7.324, 10.458], [2.14, 4.722, 10.195], [6.349, 4.383, 5.89], [6.77, 8.966, 9.433], [2.819, 5.902, 11.109], [1.447, 2.45, 12.726], [4.378, 5.657, 10.824], [3.03, 7.819, 6.242], [0.044, 4.913, 8.62], [0.551, 0.559, 9.657], [8.498, 2.911, 12.677], [7.452, 9.727, 11.883], [6.829, 5.196, 11.7], [9.684, 8.903, 14.328], [4.617, 9.996, 6.41], [5.6, 1.878, 5.896], [1.66, 4.864, 8.676], [2.139, 3.711, 7.644], [8.015, 2.166, 15.837], [5.842, 7.662, 11.532], [6.484, 4.834, 13.259], [2.454, 8.599, 9.523], [7.954, 4.515, 6.154], [5.889, 6.178, 10.846], [3.749, 8.804, 8.591], [10.024, 2.492, 7.576], [2.183, 3.877, 6.023], [5.398, 2.515, 10.481], [4.959, 3.397, 7.969], [2.365, 0.398, 14.32], [9.38, 2.591, 11.384], [3.728, 3.622, 5.593], [8.817, 10.15, 6.29], [9.662, 0.844, 5.558], [1.021, 2.878, 5.428], [1.15, 9.013, 8.588], [5.256, 5.794, 13.711], [6.464, 6.38, 9.349], [2.187, 6.271, 8.081], [0.434, 2.996, 11.585], [2.062, 0.818, 10.191], [5.723, 0.973, 8.368], [9.469, 8.98, 10.365], [9.972, 9.736, 12.879], [6.803, 7.678, 8.441], [1.872, 5.429, 5.615], [10.202, 9.527, 9.072], [5.679, 7.827, 7.272], [2.573, 9.798, 10.637], [5.149, 3.364, 6.341], [10.038, 2.383, 5.948], [9.385, 9.998, 7.791], [8.171, 4.303, 7.769], [5.798, 0.552, 6.786], [3.192, 1.576, 9.288], [9.48, 3.697, 8.517], [8.848, 3.365, 5.408], [8.972, 1.006, 11.158], [4.233, 8.568, 7.077], [6.234, 9.111, 10.974], [8.974, 3.24, 9.967], [7.244, 10.468, 6.407], [8.555, 5.945, 5.637], [9.135, 7.288, 6.357], [2.218, 1.294, 11.803], [4.787, 2.149, 9.071], [8.223, 7.359, 7.716], [0.26, 7.228, 6.534], [1.817, 6.752, 6.57], [8.934, 8.699, 5.555], [9.041, 9.953, 11.631], [0.949, 1.144, 21.933], [3.309, 4.608, 17.548], [3.544, 2.894, 20.848], [10.109, 8.151, 18.163], [8.792, 6.394, 20.825], [1.367, 4.803, 17.772], [2.427, 4.642, 20.553], [8.589, 4.699, 16.644], [7.672, 4.645, 20.54], [9.978, 4.538, 18.166], [4.914, 2.898, 22.322], [7.356, 9.888, 22.358], [6.208, 1.142, 21.944], [6.324, 7.215, 15.95], [3.544, 6.396, 20.845], [4.493, 1.253, 18.24], [8.79, 9.894, 20.824], [2.101, 2.891, 22.369], [5.919, 3.322, 13.375], [0.845, 0.12, 16.553], [3.238, 6.046, 15.744], [6.209, 4.644, 21.942], [10.159, 2.893, 22.3], [0.953, 4.641, 21.935], [9.477, 7.695, 16.459], [3.682, 8.628, 13.837], [9.312, 6.358, 18.731], [4.954, 1.15, 20.363], [4.954, 8.144, 20.361], [7.358, 6.394, 22.356], [2.099, 6.394, 22.362], [1.565, 8.29, 17.589], [7.673, 8.143, 20.537], [10.201, 1.147, 20.343], [3.554, 2.952, 18.685], [8.651, 3.008, 18.655], [10.202, 8.148, 20.345], [9.114, 10.125, 15.281], [3.478, 1.2, 16.494], [6.21, 8.141, 21.94], [2.125, 9.317, 15.602], [7.357, 2.895, 22.358], [0.953, 8.145, 21.933], [0.188, 4.896, 14.621], [3.542, 9.897, 20.844], [4.913, 9.897, 22.316], [7.762, 4.965, 14.222], [2.098, 9.894, 22.366], [3.601, 10.259, 12.787], [6.334, 1.489, 17.752], [1.571, 1.831, 15.766], [5.296, 3.878, 16.684], [10.16, 6.395, 22.299], [4.913, 6.395, 22.321], [0.488, 2.144, 14.012], [3.407, 8.143, 18.23], [8.627, 7.772, 13.956], [2.046, 5.074, 14.379], [3.682, 6.252, 18.655], [7.166, 3.245, 17.248], [8.79, 2.894, 20.825], [9.318, 0.737, 16.845], [2.426, 1.146, 20.55], [10.201, 4.642, 20.347], [5.082, 10.178, 11.27], [2.428, 8.147, 20.552], [4.952, 4.648, 20.362], [9.15, 9.915, 18.378], [10.157, 9.9, 22.298], [7.672, 1.143, 20.547], [3.89, 8.59, 16.402], [4.703, 7.21, 14.982], [10.45, 2.523, 16.676], [6.479, 1.639, 12.079], [8.146, 6.598, 15.506], [9.217, 3.541, 14.685], [4.975, 0.874, 13.568], [2.653, 3.358, 13.292], [4.555, 2.601, 14.928], [2.356, 5.938, 12.628], [2.653, 3.58, 15.783], [3.71, 9.995, 18.778]]}, "run_times": ["melt and quench of 2 cells with the learned potential PET-MAD, 64 runs (154 atoms): 2,725 to 5,747 s each on 4 vCPUs (AMD EPYC, Intel Xeon).", "r²SCAN relaxation in VASP, 128 runs (154 atoms): 889 to 4,118 s each on 16 vCPUs (AMD EPYC, Intel Xeon).", "HSE06 single point in VASP, 4 runs (154 atoms): 1,072 to 1,148 s each on 16 vCPUs (AMD EPYC, Intel Xeon)."]}